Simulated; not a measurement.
{"formula": "Cr3B7O13Br", "space_group": "F-43c", "property": "magnetic ground state among collinear orders", "method": {"name": "r²SCAN+U (U = 1 eV on Cr)", "program": "dft", "known_error": "On oxides and halides with a U in our tests, it told rightly whether a magnet has a net moment or is an antiferromagnet in 158 of 184, missed measured ordered moments by 0.3 μB on average, and gave an order to 10 of 11 that really have none. Its competing phases and elements may have used any of our builds. Put on one zero, their energies agreed within 0.13 meV per atom in nine of ten, but about one magnetic run in fifty ended in another state."}, "notes": ["The moments are spins alone, and a site's is that within a sphere whose radius is about 0.4 of its atom's shortest bond.", "In our tests on oxides, the gap in r²SCAN with a U missed measured ones by 0.5 eV on average, and was about as often too wide as too narrow."], "caution": "Some of these results are doubtful; see the notes after them.", "values": {"magnetic_order": "antiferromagnetic", "kind_of_order_is_decided_in_this_method": true, "net_moment_μB_per_formula_unit": 0.0, "site_moments_μB": {"Cr": [3.16, -3.16]}, "list_of_orders": [{"order": "the ground state's order (spins opposed in half of the Cr–Cr pairs at 4.29 Å, all of the other Cr–Cr pairs at 6.07 Å and all of the bridged Cr–Cr pairs at 6.07 Å)", "energy_meV_per_magnetic_atom": -15.7}, {"order": "spins opposed in half of the Cr–Cr pairs at 4.29 Å, 2/3 of the other Cr–Cr pairs at 6.07 Å and 2/3 of the bridged Cr–Cr pairs at 6.07 Å", "energy_meV_per_magnetic_atom": -10.0}, {"order": "spins opposed in 1/4 of the Cr–Cr pairs at 4.29 Å, half of the other Cr–Cr pairs at 6.07 Å and half of the bridged Cr–Cr pairs at 6.07 Å", "energy_meV_per_magnetic_atom": -7.9}, {"order": "parallel spins", "energy_meV_per_magnetic_atom": 0}]}, "structure": {"cell": {"a": 12.141}, "sites": [["Cr", "24c", 0, 0.25, 0.25], ["B", "24d", 0.25, 0, 0], ["B", "32e", 0.0799, 0.0799, 0.0799], ["O", "8a", 0, 0, 0], ["O", "96h", 0.0191, 0.0963, 0.1797], ["Br", "8b", 0.25, 0.25, 0.25]], "relaxed_in": "r²SCAN+U (U = 1 eV on Cr)", "starting_structure": "a measured one from the Crystallography Open Database"}, "ground_state": {"method": "r²SCAN+U", "program": "dft", "energy_above_hull_meV_per_atom": 0}, "notes_on_the_results": {"notes": ["By their coarse meshes of k-points, the list's energies can be several meV off.", "The lowest calculated mixture of competing phases rests on the fitted energy of Cr, with which that metal's compounds are usually off by 0.1 eV for each of its atoms, and seldom by over 0.3. Alloys and other metal-rich compounds of Cr are left out in r²SCAN+U, and one of them might lower the mixture.", "Spins are opposed in half of the Cr–Cr pairs at 4.29 Å and in all at 6.07 Å. The spins form alternating (111) layers, 3.5 Å apart. The pairs that Br bridges at over 140° are Cr–Br–Cr at 6.07 Å (180°), all opposed.", "This is the lowest state found from nine collinear starts. The list's distances and energies, per Cr, are from rougher runs with fewer k-points, on the structure relaxed from parallel spins. With the full k-points, and relaxed only where that promised a gain, this state lies 15.7 meV per Cr below parallel spins. Relaxing this order promised next to no gain, so its structure is the one to which the parallel start relaxed. The list leaves out further states, from −4.8 up.", "The electrons with a U may settle in several states, and this is the lowest that a search found in this cell."]}}